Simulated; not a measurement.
{"formula": "AgAsSe", "space_group": "P2_1", "property": "surface energy and work function", "of": {"face": "(1 0 0)", "termination": "Ag, with As at 0.88 Å beneath it as cut"}, "method": {"name": "r²SCAN on a slab", "program": "dft", "known_error": "In our r²SCAN tests, work functions were 0.2 eV too low on average and up to 0.7 (37 faces of 16 crystals), and five elements' mean surface energies within 21% of measurement; compounds' are untested."}, "notes": ["The surface stress is rough: in our test on one face of a metal, it went from 0.8 to 1.9 N/m with the mesh and the thickness.", "The cut breaks 6.7 Ag–Ag (2.94 Å) and 6.7 Ag–Se (2.57 Å) bonds per nm², for the two new faces together.", "The slab is bare and stoichiometric. A learned potential (PET-OMat) chose its cut and starting positions, from which r²SCAN relaxed it, with its middle held. A reconstruction may have been missed, and no other thickness was tried.", "The remaining notes are on the crystal's structure and ground state.", "r²SCAN puts Cu's and Ag's filled d levels too high, so such a compound's gap is typically 0.6 to 1.1 eV too narrow, and can close."], "caution": "Some of these results are doubtful; see the notes after them.", "structure": {"cell": {"a": 4.782, "b": 3.822, "c": 7.853, "beta": 90.83}, "sites": [["Ag", "2a", 0.1452, 0, 0.3898], ["As", "2a", 0.329, 0.1382, 0.9854], ["Se", "2a", 0.3526, 0.2912, 0.6868]], "relaxed_in": "r²SCAN", "starting_structure": "a calculated one from the Alexandria database", "slab": {"atoms": 18, "thickness_A": 14.3, "surface_cell": {"a": 3.82, "b": 7.85, "gamma": 90.0}}}, "values": {"surface_energy_J_per_m2": 0.18, "work_function_eV": null, "tensile_surface_stress_averaged_over_directions_N_per_m": -0.7, "outer_atoms_move_out_from_slab_middle_A": {"Ag": -1.81}}, "ground_state": {"method": "r²SCAN", "program": "dft", "energy_above_hull_meV_per_atom": 84, "magnetic_order": "none"}, "notes_on_the_results": {"notes": ["The crystal has next to no gap, but the slab has one of 0.54 eV, and its Fermi level is taken at the middle of that. So its levels are unreliable, and aren't given as values.", "Relaxing forms new Ag–Ag bonds of 2.85 Å in place of severed ones.", "It moves Ag atoms by up to 1.9 Å, so the values are of a face that has rearranged, and may no longer end as it was cut.", "The atoms of so soft a crystal can stay where the learned potential left them, with forces under the limit, so the outer atoms' moves are unsure.", "The remaining notes are on the crystal's structure and ground state.", "Another structure of this formula, one from the Materials Project in space group Pnma, lies 53 meV per atom below the crystal."]}, "run_times": {"this_property": ["The learned potential PET-OMat, first guess at the structure, which DFT may not use (6 atoms): 9 s on 4 vCPUs (AMD EPYC).", "The learned potential PET-OMat, screening and relaxations of candidate slabs, 3 runs (at most 112 atoms): from 52 s (1 face) to 5.1 min (14 faces) on 16 vCPUs (AMD EPYC), summing to 7.0 min.", "r²SCAN relaxation in a fixed cell, 3 runs (cell with vacuum): from 26 s (12 atoms, 80 k-points, 5 steps) to 2.3 min (24 atoms, 40 k-points, 11 steps) on 16 vCPUs (AMD EPYC), summing to 3.4 min.", "r²SCAN single point, 6 runs: from 15 s (6 atoms, 1,470 k-points) to 75 s (24 atoms, 90 k-points, cell with vacuum) on 16 vCPUs (AMD EPYC), summing to 3.4 min.", "r²SCAN single point with band energies, 3 runs (cell with vacuum): from 30 s (12 atoms, 180 k-points, bands at 33 k-points) to 74 s (24 atoms, 90 k-points, bands at 21 k-points) on 16 vCPUs (AMD EPYC), summing to 2.5 min.", "Together these used 4.3 vCPU-hours.", "These runs were for 3 cuts of its faces together."]}}